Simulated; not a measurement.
{"formula": "Mg8PdIn2", "space_group": "I4/mmm", "property": "optical response and colour of a metal", "method": {"name": "r²SCAN", "program": "dft", "known_error": "In our tests on 21 metals, its reflectance near 633 nm missed the measured one by 4 percentage points in the median, but by 19 to 28 in copper, TiN and AuAl₂, and in an earlier test by 38 in VN."}, "notes": ["The spectrum is that of independent particles, without local fields or spin–orbit coupling. The free electrons' damping isn't calculated, but taken as 0.1 eV. The transitions between bands are smeared by 0.1 eV, and their lifetimes, which would smooth peaks and dips, are left out.", "A reflectance is a flat surface's at normal incidence, and the colour is that of its mirror reflection in daylight. They and ε are means over polarisations. The film is free-standing and has that mean ε, and the sunlight is AM1.5G. The sphere is far smaller than the wavelength, and a value for a range is a mean over photon energy.", "The lowest plasmon is taken as the first energy at which ε₁ rises through zero with an ε₂ under 2, or under 5 if that zero is sharp. The strongest peak of energy loss can lie far higher. Over 8 eV ε₁ often grazes zero, so the plasmon can be many eV wide, and another zero could have counted. Its energy hasn't been tested against measurement."], "values": {"unscreened_plasma_energy_of_free_electrons_eV": 5.36, "least_unscreened_plasma_energy_over_polarisations_eV": 4.43, "polarisation_of_plasmon_and_onset": "across c", "lowest_plasmon_eV": 11.27, "interband_onset_eV": null, "reflectance_percent": {"450 nm": 80, "550 nm": 78, "633 nm": 78, "650 nm": 78}, "permittivity_at_633_nm": {"ε1": -27, "ε2": 29}, "interband_ε2": {"0.5 eV": 87, "0.75 eV": 60, "1 eV": 51, "1.25 eV": 55, "1.5 eV": 50, "2 eV": 26, "3 eV": 6.9, "5 eV": 1.5}, "plasmonic_quality_−ε1/ε2_at_633_nm": 0.93, "colour_CIELAB": {"L*": 91, "a*": 0, "b*": -1, "C*": 1}, "sunlight_absorbed_by_an_opaque_piece_percent": 23, "daylight_through_a_10_nm_film_percent": 15, "width_of_hyperbolic_range_eV": 0.0, "absorption_of_a_small_sphere_in_water_um2_per_um3": {"400 to 700 nm": 8.1, "700 to 1350 nm": 2.6}, "mean_interband_ε2_from_800_to_2500_nm": 59}, "structure": {"cell": {"a": 4.571, "c": 22.645}, "sites": [["Mg", "4d", 0, 0.5, 0.25], ["Mg", "4e", 0, 0, 0.1532], ["Mg", "8g", 0, 0.5, 0.0639], ["Pd", "2a", 0, 0, 0], ["In", "4e", 0, 0, 0.34]], "relaxed_in": "r²SCAN", "starting_structure": "a calculated one from the Alexandria database"}, "ground_state": {"method": "r²SCAN", "program": "dft", "energy_above_hull_meV_per_atom": 4, "magnetic_order": "none"}, "notes_on_the_results": {"notes": ["The free electrons' plasma energy is 5.36 eV (5.8 across c and 4.4 along c). The plasmon is given for light polarised across c, where the crystal conducts best. With the transitions between bands, the lowest plasmon lies at 11.27 eV, where that polarisation's ε₁ rises through zero and ε₂, with the free electrons' part, is 0.30.", "For light polarised across c, the ε₂ of the transitions between bands is already over 1 at 0.3 eV, the lowest energy that is looked at, so no onset is given. A clear window, in which it stays under 1 just above the plasmon, is looked for only where the plasmon lies under 5 eV.", "At 633 nm, depending on the polarisation, it reflects 77% across c and 81% along c, a contrast of 4 points.", "The absorption of a small sphere of it in water has no strong, clear peak between 0.5 and 5 eV, but rises to 248 μm² per μm³ by 5 eV. The sphere's plasmon needs ε₁ near −3.5 and a small ε₂.", "From 1.00 eV to 1.05 eV, ε₁ is negative for one polarisation and positive for another. But to count as hyperbolic it has to be larger in size than ε₂ in both, and no such range is 0.05 eV wide. Within that stretch it comes nearest at 1.04 eV, where ε is −12 + 48i across c and 0.97 + 71i along c."]}, "run_times": {"this_property": ["r²SCAN single point with independent-particle optics (11 atoms, 256 k-points, 128-point k-mesh for the optics, 138 bands, k·p interpolation between the k-points): 89 s on 4 vCPUs (AMD EPYC)."]}}